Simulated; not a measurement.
{"formula": "SrSiO3", "space_group": "P-1", "property": "point defect", "of": {"defect": "Cl on O's site", "site": ["O", "2i", 0.1335, 0.6034, 0.0554]}, "method": {"name": "HSE06 supercell at one k-point, with the atoms held where r²SCAN left them after a search in PBEsol, and corrected for its size", "program": "VASP 6.6.1, with our DFT code for the band gap and the permittivities, and pydefect 0.10.1 for the correction", "known_error": "Twenty donors' levels were 0.13 eV from measured ones on average, but the eight deeper than 0.1 eV were 0.3 off and the worst 1.2."}, "notes": ["Only the nearest neighbours are listed, so longer bonds may be left out.", "The remaining notes are on the crystal's structure and ground state.", "A real form can lie above another if it is made at high pressure or temperature. DFT can also misrank two forms, as r²SCAN puts rutile above anatase, and hcp Co above bcc.", "The gap in r²SCAN is typically 20 to 30% too narrow, by our tests."], "caution": "Some of these results are doubtful; see the notes after them.", "values": {"host_band_gap_eV": 6.19, "stable_charges": [1, -1], "transition_levels": [{"charges": "+1/-1", "above_valence_band_eV": 4.96, "below_conduction_band_eV": 1.23}]}, "structure": {"cell": {"a": 6.944, "b": 6.957, "c": 9.705, "alpha": 69.54, "beta": 83.24, "gamma": 75.49}, "sites": [["Sr", "2i", 0.0789, 0.4124, 0.3373], ["Sr", "2i", 0.2402, 0.251, 0.9976], ["Sr", "2i", 0.4127, 0.7704, 0.349], ["Si", "2i", 0.0445, 0.0179, 0.7044], ["Si", "2i", 0.2691, 0.7698, 0.9786], ["Si", "2i", 0.3849, 0.6636, 0.7071], ["O", "2i", 0.0318, 0.7413, 0.3943], ["O", "2i", 0.1335, 0.6034, 0.0554], ["O", "2i", 0.1363, 0.1009, 0.2611], ["O", "2i", 0.1373, 0.9937, 0.862], ["O", "2i", 0.2342, 0.8939, 0.622], ["O", "2i", 0.2731, 0.4756, 0.7377], ["O", "2i", 0.3822, 0.8371, 0.0824], ["O", "2i", 0.4254, 0.3718, 0.4004], ["O", "2i", 0.4403, 0.6866, 0.8612]], "relaxed_in": "r²SCAN", "starting_structure": "a calculated one from the Materials Project"}, "ground_state": {"method": "r²SCAN", "program": "our DFT code", "energy_above_hull_meV_per_atom": 16, "magnetic_order": "none"}, "notes_on_the_results": {"notes": ["Charges from +1 to −1 were calculated, in a supercell of 90 atoms whose images lie 11.0 Å apart. There, at one mean-value k-point, away from Γ, VASP relaxed 13 defect structures with PBEsol, and then, with r²SCAN, the best at each charge that the defect held. A relaxation stops, often at its first step in the second functional, once it is predicted to gain under 4 meV more in the first or 8 meV in the second, and that gain is counted. One that runs out of steps may have up to 50 meV left. The size correction (after Kumagai and Oba) uses a static permittivity of 7.7 to 8.3 by axis. Of three sites it is on the one that is lowest at a charge of +1, by 0.54 and 1.32 eV in PBEsol. Its other charges were started only there, and on another site its levels may differ. Of the nine sites that O has, only three were calculated.", "VASP then ran HSE06 on three of the defect's structures and on the perfect cell, with the atoms held. Those are the states that were stable in r²SCAN or might become so, and the hybrid hasn't tested any other charge. The valence-band top is the perfect cell's highest level, moved by r²SCAN's step from its k-point to the true top, and the gap of 6.2 eV is HSE06's by our DFT code.", "As the Fermi level rises through the gap, the defect's charge goes from +1 to −1. (+1/−1) lies 4.96 eV above the valence-band top and 1.23 eV below the conduction-band bottom. It takes more than one electron at once (negative U), and there the charge 0 lies 0.51 eV higher.", "Counting from the valence-band top, the study from r²SCAN's energies, in the same gap, has (+1/−1) at 4.91 eV.", "At a charge of +1, it has 1 Si at 2.08 Å and 3 Sr at 2.87 to 2.91 Å, where O had 1 Si at 1.60 Å and 3 Sr at 2.58 to 2.62 Å. At a charge of −1, it has 3 Si at 2.71 to 3.73 Å, 4 Sr at 2.76 to 3.79 Å and 6 O at 2.81 to 3.21 Å, where O had 2 Si at 1.60 to 3.56 Å, 3 Sr at 2.58 to 2.62 Å and 6 O at 2.71 to 3.31 Å, and lies 0.3 Å off the site, and one O atom has moved 1.7 Å away from the defect's site.", "HSE06 often makes so wide a gap too narrow, by a few tenths of an eV or, in the widest, by over 2 eV, so levels may lie further from one edge or both than is given, and one just inside the true gap may be missed.", "The remaining notes are on the crystal's structure and ground state.", "The crystal lies 16 meV per atom above another structure of this formula, a measured one (COD 2006166) in space group C2/c."]}, "run_times": {"this_property": ["Our DFT code, r²SCAN single point (30 atoms, 24 k-points): 8 s on 16 vCPUs (AMD EPYC).", "Our DFT code, HSE06 single point with band energies (30 atoms, 18 k-points, bands at 3 k-points): 2.3 min on 16 vCPUs (AMD EPYC).", "Our DFT code, r²SCAN single point with band energies (30 atoms, 60 k-points, bands at 4 k-points): 12 s on 16 vCPUs (AMD EPYC).", "Our DFT code, r²SCAN DFPT Γ-point phonons, permittivity and Born charges with their ground state (30 atoms, 24 k-points, further k-points of its own for the field's response): 94 s on 16 vCPUs (AMD EPYC).", "pydefect, finite-size charge corrections, 14 runs: 2 to 3 s each on 4 vCPUs (AMD EPYC), summing to 33 s.", "Its runs, timed or not, include those on the perfect crystal, and the semilocal search for the defect's structures."]}}